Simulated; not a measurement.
{"material": "KNbO₃/BiGaO₃ on PbTiO₃(001)", "family": "junctions of perovskite oxides", "design": {"substrate": "PbTiO3", "face": "001", "first": "KNbO3", "second": "BiGaO3"}, "junction": "KNbO₃/BiGaO₃ on PbTiO₃(001)", "structure": "perovskite", "substrate": "PbTiO₃", "face": "(001)", "method": {"program": "dft", "version": "0.2.0 for most permittivities and relaxations of superlattices", "settings": "PAW at 520 eV. Each layer is relaxed in r²SCAN as a strained bulk crystal. Its band edges are those of a dielectric-dependent hybrid, which is PBE0 with its share of exact exchange set once to the inverse of the layer's electronic permittivity in r²SCAN. r²SCAN adds the shifts from a finer k-mesh and from spin–orbit coupling. The potentials at the atoms of an r²SCAN superlattice line up the two layers, whose middles are held while the interfaces relax, and the barriers are the mean of its two interfaces'."}, "check_against_measurements": {"summary": "The barrier for holes was compared with five measured junctions (Schafranek et al., 2011; Treske et al., 2015; Baniecki et al., 2017; Kim et al., 2019; Hoffmann et al., 2026), which are too few for a verdict. Two of the five are photoemission values that their authors think 0.3 and 0.4 eV too small, and two more junctions were left out since laboratories disagree. Its mean error was 0.58 eV in a value, more than the measured values' mean size of 0.34 eV, and 0.43 eV in a change between two junctions, which beats predicting no change (0.73 eV) only through one of the five. Two barriers calculated as 1.1 eV were measured as 0.16 and 0.30 eV, and one calculated as −0.54 eV as 0.15 eV. HSE06, which hadn't been chosen beforehand, did better on the same five, with 0.37 eV in a value and 0.16 eV in a change. The barrier for electrons did worse than predicting no change, with a mean error of 1.2 eV on six junctions, whose values were derived from valence offsets and gaps, or from tunnelling fits that their authors call underestimates (Kim et al., 2017 and 2019; Cho et al., 2021). Alloys and the gaps are unchecked.", "properties": {"barrier for holes": {"bar": "missed, with too few cases, an error in a change of 0.43 eV, against a bar of 0.35 and 0.73 for predicting no change, and an error in a value of 0.58 eV, against a bar of 0.17", "least_change_taken_as_resolved": "0.75 eV"}}, "failed": {"barrier for electrons": "an error in a change of 0.83 eV, against a bar of 0.13 and 0.27 for predicting no change"}}, "warnings": "An alloy is one small ordered cell, the interfaces are undoped, and the atoms don't vibrate. Whether a layer could be grown, or would relax its strain, separate or take another structure, is untested. Each bulk layer keeps a centre of inversion, so a ferroelectric is calculated unpolarised. The superlattice's free planes can polarise. In five junctions with a titanate, barring their moves in the plane changed the r²SCAN line-up by up to 0.05 eV. Relaxed in the DFT code's r²SCAN, eleven alloys' lattice constants lay from 0.1% below to 0.8% above the interpolated ones, so an alloy's strains can be out by that much. Two B cations in equal amounts are in rock-salt order, whose gap may be far from a random alloy's. The layers share an AO plane at one interface and a BO₂ plane at the other, and the barriers are the mean of the two. Those planes leave no charge even where the cations' valences differ, so any electron gas is left out.", "definitions": "The barrier for electrons is the second layer's conduction edge less the first's, and that for holes is the first's valence edge less the second's. Of the four methods, the last is the result, and the only one that the check against measurements speaks of. The substrate only sets the lattice in the plane. Strain is positive under tension, against a lattice that in an alloy is interpolated linearly between calculated ones.", "barriers_from_the_first_layer_into_the_second_eV": {"r²SCAN": {"electrons": 1.616, "holes": -0.547}, "HSE06": {"electrons": 1.507, "holes": -0.721}, "dielectric-dependent hybrid": {"electrons": 1.475, "holes": -0.745}, "that hybrid with spin–orbit coupling": {"electrons": 0.85, "holes": -0.706}}, "calculated_alignment": "staggered (type II)", "layers": [{"material": "KNbO₃", "is_an_ordered_model_of_an_alloy": false, "strains_along_the_cell_vectors_in_the_plane_percent": [-1.56, -1.56], "principal_strains_in_the_plane_percent": [-1.56, -1.56], "strain_along_the_growth_percent": 0.61, "mean_bonds_A": {"Nb–O": 1.982}, "mean_B_O_B_angles_degrees": {"in the plane": 179.9, "across the plane": 180.0}, "electronic_permittivity_r2scan": 5.66, "share_of_exact_exchange": 0.177, "orbitals_of_the_edges_r2scan": {"valence": {"O 2p": 1.0}, "conduction": {"Nb 4d": 1.0}}, "gap_eV": {"r²SCAN": 1.987, "HSE06": 2.875, "dielectric-dependent hybrid": 3.002, "that hybrid with spin–orbit coupling": 2.958}, "structure_before_relaxing_A": {"symbols": ["O", "O", "O", "O", "O", "O", "O", "O", "O", "O", "O", "O", "Nb", "Nb", "Nb", "Nb", "K", "K", "K", "K"], "cell": [[5.564, 0.0, 0.0], [0.0, 5.564, 0.0], [0.0, 0.0, 8.067603]], "positions": [[1.2519, 1.5301, -0.201719], [4.0339, 1.2519, 0.201719], [1.5301, 4.3121, -0.201719], [4.3121, 4.0339, 0.201719], [0.27816, 0.0, 2.016901], [2.50384, 2.782, 2.016901], [1.2519, 1.5301, 4.23552], [4.0339, 1.2519, 3.832083], [1.5301, 4.3121, 4.23552], [4.3121, 4.0339, 3.832083], [-0.27816, 0.0, 6.050702], [3.06016, 2.782, 6.050702], [0.0, 0.0, 0.0], [2.782, 2.782, 0.0], [0.0, 0.0, 4.033801], [2.782, 2.782, 4.033801], [2.782, 0.0, 2.016901], [0.0, 2.782, 2.016901], [2.782, 0.0, 6.050702], [0.0, 2.782, 6.050702]]}, "structure_after_relaxing_A": {"symbols": ["O", "O", "O", "O", "O", "O", "O", "O", "O", "O", "O", "O", "Nb", "Nb", "Nb", "Nb", "K", "K", "K", "K"], "cell": [[5.564, 0.0, 0.0], [0.0, 5.564, 0.0], [0.0, 0.0, 8.040799]], "positions": [[1.389598, 1.392387, 8.040045], [4.171598, 1.389613, 0.000753], [1.392402, 4.174387, 8.040045], [4.174402, 4.171613, 0.000753], [0.000796, 0.0001, 2.0102], [2.781204, 2.7821, 2.0102], [1.389598, 1.392387, 4.021153], [4.171598, 1.389613, 4.019646], [1.392402, 4.174387, 4.021153], [4.174402, 4.171613, 4.019646], [5.563204, -0.0001, 6.030599], [2.782796, 2.7819, 6.030599], [-0.0, -0.0, 0.0], [2.782, 2.782, 0.0], [-0.0, -0.0, 4.020399], [2.782, 2.782, 4.020399], [2.781957, -0.0001, 2.0102], [4.3e-05, 2.7819, 2.0102], [2.782043, 0.0001, 6.030599], [-4.3e-05, 2.7821, 6.030599]]}}, {"material": "BiGaO₃", "is_an_ordered_model_of_an_alloy": false, "strains_along_the_cell_vectors_in_the_plane_percent": [1.44, 1.44], "principal_strains_in_the_plane_percent": [1.44, 1.44], "strain_along_the_growth_percent": -1.61, "mean_bonds_A": {"Ga–O": 2.009}, "mean_B_O_B_angles_degrees": {"in the plane": 152.3, "across the plane": 150.3}, "electronic_permittivity_r2scan": 6.26, "share_of_exact_exchange": 0.16, "orbitals_of_the_edges_r2scan": {"valence": {"O 2p": 0.826, "Bi 6s": 0.159}, "conduction": {"O 2s": 0.119, "O 2p": 0.192, "Bi 6p": 0.686}}, "gap_eV": {"r²SCAN": 3.056, "HSE06": 3.661, "dielectric-dependent hybrid": 3.733, "that hybrid with spin–orbit coupling": 3.101}, "structure_before_relaxing_A": {"symbols": ["O", "O", "O", "O", "O", "O", "O", "O", "O", "O", "O", "O", "Ga", "Ga", "Ga", "Ga", "Bi", "Bi", "Bi", "Bi"], "cell": [[5.564, 0.0, 0.0], [0.0, 5.564, 0.0], [0.0, 0.0, 7.690729]], "positions": [[1.2519, 1.5301, -0.192267], [4.0339, 1.2519, 0.192267], [1.5301, 4.3121, -0.192267], [4.3121, 4.0339, 0.192267], [0.278201, 0.0, 1.922682], [2.503799, 2.782, 1.922682], [1.2519, 1.5301, 4.037632], [4.0339, 1.2519, 3.653097], [1.5301, 4.3121, 4.037632], [4.3121, 4.0339, 3.653097], [-0.278201, 0.0, 5.768047], [3.060201, 2.782, 5.768047], [0.0, 0.0, 0.0], [2.782, 2.782, 0.0], [0.0, 0.0, 3.845364], [2.782, 2.782, 3.845364], [2.782, 0.0, 1.922682], [0.0, 2.782, 1.922682], [2.782, 0.0, 5.768047], [0.0, 2.782, 5.768047]]}, "structure_after_relaxing_A": {"symbols": ["O", "O", "O", "O", "O", "O", "O", "O", "O", "O", "O", "O", "Ga", "Ga", "Ga", "Ga", "Bi", "Bi", "Bi", "Bi"], "cell": [[5.564, 0.0, 0.0], [0.0, 5.564, 0.0], [0.0, 0.0, 7.632105]], "positions": [[1.138407, 1.627877, 7.292938], [3.920407, 1.154123, 0.339167], [1.643593, 4.409877, 7.292938], [4.425593, 3.936123, 0.339167], [0.488455, 0.132442, 1.908026], [2.293545, 2.914442, 1.908026], [1.138407, 1.627877, 4.155219], [3.920407, 1.154123, 3.476885], [1.643593, 4.409877, 4.155219], [4.425593, 3.936123, 3.476885], [5.075545, -0.132442, 5.724079], [3.270455, 2.649558, 5.724079], [0.0, 0.0, -0.0], [2.782, 2.782, -0.0], [0.0, 0.0, 3.816052], [2.782, 2.782, 3.816052], [2.820882, -0.239086, 1.908026], [-0.038882, 2.542914, 1.908026], [2.743118, 0.239086, 5.724079], [0.038882, 3.021086, 5.724079]]}}], "superlattice": {"thicknesses_A": {"BiGaO₃": 21.0, "KNbO₃": 26.1}, "atoms_held": [1, 3, 6, 8, 11, 14, 17, 20, 23, 26, 29, 31, 34, 36, 39, 42, 45, 48, 51, 53, 56, 59, 63, 66, 70, 73, 76, 79, 82, 85, 89, 92, 95, 98, 102, 105, 108, 111, 115, 118], "structure_before_relaxing_A": {"symbols": ["O", "O", "O", "O", "O", "O", "O", "O", "O", "O", "O", "O", "O", "O", "O", "O", "O", "O", "O", "O", "O", "O", "O", "O", "O", "O", "O", "O", "O", "O", "O", "O", "O", "Ga", "Ga", "Ga", "Ga", "Ga", "Ga", "Ga", "Ga", "Ga", "Ga", "Ga", "Bi", "Bi", "Bi", "Bi", "Bi", "Bi", "Bi", "Bi", "Bi", "Bi", "Bi", "O", "O", "O", "O", "O", "O", "O", "O", "O", "O", "O", "O", "O", "O", "O", "O", "O", "O", "O", "O", "O", "O", "O", "O", "O", "O", "O", "O", "O", "O", "O", "O", "O", "O", "O", "O", "O", "O", "O", "Nb", "Nb", "Nb", "Nb", "Nb", "Nb", "Nb", "Nb", "Nb", "Nb", "Nb", "Nb", "Nb", "K", "K", "K", "K", "K", "K", "K", "K", "K", "K", "K", "K", "K"], "cell": [[5.564, 0.0, 0.0], [0.0, 5.564, 0.0], [0.0, 0.0, 47.120886]], "positions": [[1.138407, 1.627877, 46.781719], [1.138407, 1.627877, 7.292938], [1.138407, 1.627877, 14.925043], [3.920407, 1.154123, 7.971272], [3.920407, 1.154123, 15.603377], [1.643593, 4.409877, 46.781719], [1.643593, 4.409877, 7.292938], [1.643593, 4.409877, 14.925043], [4.425593, 3.936123, 7.971272], [4.425593, 3.936123, 15.603377], [0.488455, 0.132442, 1.908026], [0.488455, 0.132442, 9.540131], [0.488455, 0.132442, 17.172236], [2.293545, 2.914442, 1.908026], [2.293545, 2.914442, 9.540131], [2.293545, 2.914442, 17.172236], [1.138407, 1.627877, 4.155219], [1.138407, 1.627877, 11.787324], [1.138407, 1.627877, 19.419429], [3.920407, 1.154123, 3.476885], [3.920407, 1.154123, 11.10899], [3.920407, 1.154123, 18.741095], [1.643593, 4.409877, 4.155219], [1.643593, 4.409877, 11.787324], [1.643593, 4.409877, 19.419429], [4.425593, 3.936123, 3.476885], [4.425593, 3.936123, 11.10899], [4.425593, 3.936123, 18.741095], [5.075545, 5.431558, 5.724079], [5.075545, 5.431558, 13.356184], [3.270455, 2.649558, 5.724079], [3.270455, 2.649558, 13.356184], [3.270455, 2.649558, 20.988289], [0.0, 0.0, 0.0], [0.0, 0.0, 7.632105], [0.0, 0.0, 15.26421], [2.782, 2.782, 7.632105], [2.782, 2.782, 15.26421], [0.0, 0.0, 3.816052], [0.0, 0.0, 11.448157], [0.0, 0.0, 19.080262], [2.782, 2.782, 3.816052], [2.782, 2.782, 11.448157], [2.782, 2.782, 19.080262], [2.820882, 5.324914, 1.908026], [2.820882, 5.324914, 9.540131], [2.820882, 5.324914, 17.172236], [5.525118, 2.542914, 1.908026], [5.525118, 2.542914, 9.540131], [5.525118, 2.542914, 17.172236], [2.743118, 0.239086, 5.724079], [2.743118, 0.239086, 13.356184], [0.038882, 3.021086, 5.724079], [0.038882, 3.021086, 13.356184], [0.038882, 3.021086, 20.988289], [1.389598, 1.392387, 22.997735], [1.389598, 1.392387, 31.038534], [1.389598, 1.392387, 39.079333], [4.171598, 1.389613, 22.999242], [4.171598, 1.389613, 31.040041], [4.171598, 1.389613, 39.08084], [4.171598, 1.389613, 0.000753], [1.392402, 4.174387, 22.997735], [1.392402, 4.174387, 31.038534], [1.392402, 4.174387, 39.079333], [4.174402, 4.171613, 22.999242], [4.174402, 4.171613, 31.040041], [4.174402, 4.171613, 39.08084], [4.174402, 4.171613, 0.000753], [0.000796, 0.0001, 25.008689], [0.000796, 0.0001, 33.049488], [0.000796, 0.0001, 41.090287], [2.781204, 2.7821, 25.008689], [2.781204, 2.7821, 33.049488], [2.781204, 2.7821, 41.090287], [1.389598, 1.392387, 27.019642], [1.389598, 1.392387, 35.060441], [1.389598, 1.392387, 43.10124], [4.171598, 1.389613, 27.018135], [4.171598, 1.389613, 35.058934], [4.171598, 1.389613, 43.099733], [1.392402, 4.174387, 27.019642], [1.392402, 4.174387, 35.060441], [1.392402, 4.174387, 43.10124], [4.174402, 4.171613, 27.018135], [4.174402, 4.171613, 35.058934], [4.174402, 4.171613, 43.099733], [5.563204, 5.5639, 20.988289], [5.563204, 5.5639, 29.029088], [5.563204, 5.5639, 37.069887], [5.563204, 5.5639, 45.110686], [2.782796, 2.7819, 29.029088], [2.782796, 2.7819, 37.069887], [2.782796, 2.7819, 45.110686], [0.0, 0.0, 22.998489], [0.0, 0.0, 31.039288], [0.0, 0.0, 39.080087], [2.782, 2.782, 22.998489], [2.782, 2.782, 31.039288], [2.782, 2.782, 39.080087], [2.782, 2.782, 0.0], [0.0, 0.0, 27.018888], [0.0, 0.0, 35.059687], [0.0, 0.0, 43.100486], [2.782, 2.782, 27.018888], [2.782, 2.782, 35.059687], [2.782, 2.782, 43.100486], [2.781957, 5.5639, 25.008689], [2.781957, 5.5639, 33.049488], [2.781957, 5.5639, 41.090287], [4.3e-05, 2.7819, 25.008689], [4.3e-05, 2.7819, 33.049488], [4.3e-05, 2.7819, 41.090287], [2.782043, 0.0001, 20.988289], [2.782043, 0.0001, 29.029088], [2.782043, 0.0001, 37.069887], [2.782043, 0.0001, 45.110686], [5.563957, 2.7821, 29.029088], [5.563957, 2.7821, 37.069887], [5.563957, 2.7821, 45.110686]]}, "structure_after_relaxing_A": {"symbols": ["O", "O", "O", "O", "O", "O", "O", "O", "O", "O", "O", "O", "O", "O", "O", "O", "O", "O", "O", "O", "O", "O", "O", "O", "O", "O", "O", "O", "O", "O", "O", "O", "O", "Ga", "Ga", "Ga", "Ga", "Ga", "Ga", "Ga", "Ga", "Ga", "Ga", "Ga", "Bi", "Bi", "Bi", "Bi", "Bi", "Bi", "Bi", "Bi", "Bi", "Bi", "Bi", "O", "O", "O", "O", "O", "O", "O", "O", "O", "O", "O", "O", "O", "O", "O", "O", "O", "O", "O", "O", "O", "O", "O", "O", "O", "O", "O", "O", "O", "O", "O", "O", "O", "O", "O", "O", "O", "O", "O", "Nb", "Nb", "Nb", "Nb", "Nb", "Nb", "Nb", "Nb", "Nb", "Nb", "Nb", "Nb", "Nb", "K", "K", "K", "K", "K", "K", "K", "K", "K", "K", "K", "K", "K"], "cell": [[5.564, 0.0, 0.0], [0.0, 5.564, 0.0], [0.0, 0.0, 47.120886]], "positions": [[1.321806, 1.473115, 47.020626], [1.138407, 1.627877, 7.292938], [1.09329, 1.65427, 14.933943], [3.920407, 1.154123, 7.971272], [3.842187, 1.117395, 15.53898], [1.56384, 4.321197, 47.075934], [1.643593, 4.409877, 7.292938], [1.613739, 4.413151, 14.938319], [4.425593, 3.936123, 7.971272], [4.326476, 4.023386, 15.6323], [0.407666, 0.10765, 1.948511], [0.488455, 0.132442, 9.540131], [0.439831, 0.18711, 17.12966], [2.519513, 2.961822, 1.976231], [2.293545, 2.914442, 9.540131], [2.354673, 2.837874, 17.1516], [1.236009, 1.587485, 4.203596], [1.138407, 1.627877, 11.787324], [1.078652, 1.64745, 19.220463], [4.062003, 1.27802, 3.451338], [3.920407, 1.154123, 11.10899], [3.979547, 1.15575, 18.714852], [1.719941, 4.463117, 4.081103], [1.643593, 4.409877, 11.787324], [1.414293, 4.215627, 19.304063], [4.497519, 3.914848, 3.607413], [4.425593, 3.936123, 11.10899], [4.384561, 3.889959, 18.975685], [5.121449, 5.413199, 5.735726], [5.075545, 5.431558, 13.356184], [3.273497, 2.679248, 5.754962], [3.270455, 2.649558, 13.356184], [2.885187, 2.730443, 21.048123], [-0.013921, -0.058459, -0.048028], [0.0, 0.0, 7.632105], [-0.015546, -0.004848, 15.24372], [2.782, 2.782, 7.632105], [2.801668, 2.797572, 15.259058], [-0.040691, 0.022317, 3.831429], [0.0, 0.0, 11.448157], [0.001778, 0.026852, 19.091553], [2.776829, 2.77524, 3.872461], [2.782, 2.782, 11.448157], [2.804302, 2.706318, 19.080405], [2.590786, 5.23128, 1.908907], [2.820882, 5.324914, 9.540131], [2.889321, 5.351125, 17.088965], [5.313202, 2.511715, 1.933457], [5.525118, 2.542914, 9.540131], [5.688724, 2.481181, 17.231628], [2.63628, 0.24591, 5.758824], [2.743118, 0.239086, 13.356184], [-0.056612, 3.056891, 5.691499], [0.038882, 3.021086, 13.356184], [0.137254, 3.128291, 20.712666], [1.402217, 1.341669, 22.987073], [1.389598, 1.392387, 31.038534], [1.386692, 1.426853, 39.072138], [4.15536, 1.356958, 23.090663], [4.171598, 1.389613, 31.040041], [4.178954, 1.429427, 39.084251], [4.130646, 1.346957, 0.262493], [1.333878, 4.091794, 22.934869], [1.392402, 4.174387, 31.038534], [1.412006, 4.198859, 39.074446], [4.158585, 4.147935, 23.096], [4.174402, 4.171613, 31.040041], [4.156911, 4.194727, 39.087306], [4.300067, 4.060894, 0.257959], [0.040812, -0.020637, 25.025635], [0.000796, 0.0001, 33.049488], [0.015516, 0.002946, 41.06605], [2.742217, 2.778447, 25.040273], [2.781204, 2.7821, 33.049488], [2.758253, 2.780162, 41.089508], [1.389804, 1.403452, 27.049879], [1.389598, 1.392387, 35.060441], [1.404221, 1.363651, 43.133893], [4.196261, 1.412871, 27.017095], [4.171598, 1.389613, 35.058934], [4.160883, 1.368668, 43.071288], [1.412101, 4.20066, 27.051861], [1.392402, 4.174387, 35.060441], [1.383592, 4.14084, 43.129394], [4.177736, 4.188666, 27.026449], [4.174402, 4.171613, 35.058934], [4.180298, 4.142912, 43.060617], [5.424657, 5.432941, 21.061775], [5.558326, 5.565816, 29.036878], [5.563204, 5.5639, 37.069887], [5.478823, 5.549268, 45.101451], [2.79047, 2.781642, 29.043602], [2.782796, 2.7819, 37.069887], [2.87798, 2.777756, 45.109224], [0.002795, 0.093659, 23.056323], [0.0, 0.0, 31.039288], [-0.008254, -0.058547, 39.133701], [2.814033, 2.849206, 22.987693], [2.782, 2.782, 31.039288], [2.771747, 2.727329, 39.009822], [2.710767, 2.727623, -0.144954], [-0.023875, -0.050652, 27.053231], [0.0, 0.0, 35.059687], [-0.017451, 0.052958, 43.20791], [2.752776, 2.731152, 27.012276], [2.782, 2.782, 35.059687], [2.77426, 2.834071, 42.981985], [2.77741, 5.560929, 25.041218], [2.781957, 5.5639, 33.049488], [2.775395, 5.568788, 41.079842], [-0.001918, 2.789693, 25.036893], [4.3e-05, 2.7819, 33.049488], [-0.006293, 2.77547, 41.080636], [2.791277, 0.056458, 20.984677], [2.777176, -0.009973, 29.041678], [2.782043, 0.0001, 37.069887], [2.776559, 0.002276, 45.094283], [5.558159, 2.770897, 29.040826], [5.563957, 2.7821, 37.069887], [5.549255, 2.804517, 45.111947]]}}, "run_times": ["r²SCAN relaxation of a strained layer in the DFT code, 4 runs (20 atoms): 25 to 66 s each on 16 vCPUs (AMD EPYC, Intel Xeon).", "r²SCAN bands and permittivity of a strained layer in the DFT code, 2 runs (20 atoms): 111 to 181 s each on 16 vCPUs (AMD EPYC, Intel Xeon).", "r²SCAN, HSE06, dielectric-dependent hybrid and spin–orbit levels of a strained layer in the DFT code, 2 runs (20 atoms): 77 to 171 s each on 16 vCPUs (AMD EPYC, Intel Xeon).", "r²SCAN relaxation of the superlattice (120 atoms): 503 s on 16 vCPUs (Intel Xeon)."]}